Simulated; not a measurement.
{"formula": "RuSi4P4", "space_group": "P1", "property": "self-trapping of a carrier as a small polaron", "of": {"carrier": "hole"}, "method": {"name": "r²SCAN supercell at one k-point, searched from several distortions in PBEsol, with the carrier's self-interaction avoided by taking its energy from an orbital of the distorted, neutral cell and its forces from a run with a twentieth of it", "program": "VASP 6.6.1, with our DFT code for the permittivities", "known_error": "In 34 cases in oxides and halides, of which only three were free holes, it agreed with measurement on whether a carrier traps itself."}, "notes": ["A starting distortion around a single atom was calculated for Ru and P, and for no other element. Much of the valence-band top lies on Ru.", "Only a few of the crystal's bonds and sites were distorted, so a trap elsewhere isn't ruled out.", "The remaining notes are on the crystal's structure and ground state.", "The gap in r²SCAN is typically 20 to 30% too narrow, by our tests."], "values": {"trapping_energy_eV": 0.0}, "structure": {"cell": {"a": 4.952, "b": 5.652, "c": 6.181, "alpha": 85.5, "beta": 68.24, "gamma": 70.65}, "sites": [["Ru", "1a", 0, 0, 0], ["Si", "1a", 0.2375, 0.3455, 0.4333], ["Si", "1a", 0.3599, 0.5967, 0.8812], ["Si", "1a", 0.6713, 0.777, 0.2267], ["Si", "1a", 0.845, 0.974, 0.6902], ["P", "1a", 0.1609, 0.0181, 0.3199], ["P", "1a", 0.3425, 0.2297, 0.7592], ["P", "1a", 0.6209, 0.4132, 0.1237], ["P", "1a", 0.7677, 0.6447, 0.5643]], "relaxed_in": "r²SCAN", "starting_structure": "a calculated one from the Materials Project"}, "ground_state": {"method": "r²SCAN", "program": "our DFT code", "energy_above_hull_meV_per_atom": 0, "magnetic_order": "none"}, "notes_on_the_results": {"notes": ["The supercell has 54 atoms, and its images lie 9.6 Å apart. In that cell, at one mean-value k-point, away from Γ, VASP relaxed two starting distortions with PBEsol, in which none bound the hole, and then the likeliest of them with r²SCAN. In r²SCAN, at that k-point, the undistorted cell's highest filled orbital is 63% on Ru, 25% on P and 12% on Si, counting only what lies within spheres about the atoms.", "No self-trapped hole was found. From the likeliest starting structure it spread too far to count as localised in both functionals, even when the forces that it exerts on the atoms were artificially increased. So the trapping energy is given as 0. A large polaron, wider than the cell, isn't ruled out."]}, "run_times": {"this_property": ["Our DFT code, r²SCAN single point (9 atoms, 75 k-points): 9 s on 4 vCPUs (AMD EPYC).", "Our DFT code, r²SCAN DFPT Γ-point phonons, permittivity and Born charges with their ground state (9 atoms, 120 k-points, further k-points of its own for the field's response): 59 s on 16 vCPUs (AMD EPYC)."]}}